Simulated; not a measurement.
{"formula": "MgV2O6", "space_group": "Pbcn", "property": "point defect", "of": {"defect": "interstitial V"}, "method": {"name": "DD-RSH-CAM supercell at one k-point, with the atoms held where r²SCAN left them after a search in PBEsol, and corrected for its size", "program": "VASP 6.6.1, with our DFT code for the band gap and the permittivities, and pydefect 0.10.1 for the correction", "known_error": "This sort of defect wasn't checked systematically, but donors' levels deeper than 0.1 eV were 0.4 eV from measured ones on average, and anion vacancies' 0.2 eV."}, "notes": ["Charges from +5 to −1 were calculated, in a supercell of 144 atoms whose images lie 11.1 Å apart. There, at one mean-value k-point, away from Γ, VASP relaxed 31 defect structures with PBEsol, and then, with r²SCAN, the best at each charge that the defect held. A relaxation stops, often at its first step in the second functional, once it is predicted to gain under 4 meV more in the first or 8 meV in the second, and that gain is counted. One that runs out of steps may have up to 50 meV left. The size correction (after Kumagai and Oba) uses a static permittivity of 17 to 29 by axis.", "VASP then ran DD-RSH-CAM on six of the defect's structures and on the perfect cell, with the atoms held. Those are the states that were stable in r²SCAN or might become so, and the hybrid hasn't tested any other charge. The valence-band top is the perfect cell's highest level, moved by r²SCAN's step from its k-point to the true top, and the gap of 4.5 eV is DD-RSH-CAM's by our DFT code. DD-RSH-CAM's share of exact exchange falls from 100% at short range to 18% at long range, which is the inverse of the crystal's electronic permittivity, and is half way between at 0.3 Å. Where a band edge is made of d levels whose shell isn't full, DD-RSH-CAM's gap can be far too wide: by 1 to 3 eV in the monoxides from MnO to NiO (Liu et al., 2020, J. Phys.: Condens. Matter 32, 015502). In our tests it is 0.7 eV too wide in TiO₂, whose shell is empty, and in LiCoO₂, whose cobalt has no moment, it is 6.5 eV where HSE06 gives 4.2.", "Only its likeliest places were calculated, so a lower one may have been missed. Only the nearest neighbours are listed, so longer bonds may be left out.", "The remaining notes are on the crystal's structure and ground state.", "A real form can lie above another if it is made at high pressure or temperature. DFT can also misrank two forms, as r²SCAN puts rutile above anatase, and hcp Co above bcc.", "In our tests on thirteen oxides of pentavalent V, the gap in r²SCAN was from 13% narrower than the measured one to 30% wider, and more often wider."], "caution": "Some of these results are doubtful; see the notes after them.", "structure": {"cell": {"a": 13.548, "b": 5.57, "c": 4.8}, "sites": [["Mg", "4c", 0, 0.1825, 0.25], ["V", "8d", 0.1624, 0.3154, 0.7452], ["O", "8d", 0.0837, 0.1219, 0.6022], ["O", "8d", 0.0986, 0.401, 0.0476], ["O", "8d", 0.2464, 0.3617, 0.4021]], "relaxed_in": "r²SCAN", "starting_structure": "a calculated one from the Materials Project"}, "values": {"host_band_gap_eV": 4.48, "stable_charges": [5, 4, 2, 0], "transition_levels": [{"charges": "+5/+4", "above_valence_band_eV": 1.46, "below_conduction_band_eV": 3.02}, {"charges": "+4/+2", "above_valence_band_eV": 2.0, "below_conduction_band_eV": 2.49}, {"charges": "+2/0", "above_valence_band_eV": 2.03, "below_conduction_band_eV": 2.45}]}, "ground_state": {"method": "r²SCAN", "program": "our DFT code", "energy_above_hull_meV_per_atom": 21, "magnetic_order": "none"}, "notes_on_the_results": {"notes": ["As the Fermi level rises through the gap, the defect's charge goes from +5 to +4, then +2, then 0. (+5/+4) lies 1.46 eV above the valence-band top and 3.02 eV below the conduction-band bottom. (+4/+2) lies 2.00 eV above the valence-band top and 2.49 eV below the conduction-band bottom. It takes more than one electron at once (negative U), and there the charge +3 lies 1.14 eV higher. (+2/0) lies 2.03 eV above the valence-band top and 2.45 eV below the conduction-band bottom. It takes more than one electron at once (negative U), and there the charge +1 lies 0.36 eV higher. No negative state was found to be stable in the gap.", "Counting from the valence-band top, the study from r²SCAN's energies, in HSE06's gap of 3.6 eV, has (+5/+4) at 2.05 eV; (+4/+2) at 2.40 eV; (+2/+1) at 2.52 eV; (+1/0) at 2.52 eV. That puts (+5/+4) 1.51 eV, (+4/+2) 1.16 eV, (+2/+1) 1.04 eV and (+1/0) 1.04 eV below HSE06's conduction-band bottom.", "At a charge of +2, with three unpaired electrons and 86% of the atoms' spin on three V, it has 6 O at 1.89 Å. At a charge of +4, with one unpaired electron and 92% of the atoms' spin on one V, it has 6 O at 1.86 to 1.93 Å. At a charge of +5, it has 6 O at 1.79 to 1.92 Å. At a charge of 0, with five unpaired electrons and 88% of the atoms' spin on five V, it has 6 O at 1.87 to 1.94 Å.", "At a charge of +1, DD-RSH-CAM leaves a force of 3.5 eV/Å, net of any in the perfect cell, on an atom of a localised state that misses being stable by 0.36 eV, so that state might gain up to some tenths of an eV by relaxing.", "Where V has a partly filled d or f shell, its levels are less sure, since its structures and spins are r²SCAN's, and a hybrid too can misplace such a shell. At a charge of +5 the correction for the cell's size is 1.3 eV. It takes the charge as a point, and hasn't been tested here at so high a charge, so what rests on that state is less sure than usual.", "The remaining notes are on the crystal's structure and ground state.", "The crystal lies 21 meV per atom above another structure of this formula, one built by analogy with a form of NiV₂O₆, in space group C2/c.", "Another structure of this formula, a measured one (COD 1522587) in space group C2/m, lies 8 meV per atom below the crystal."]}, "run_times": {"this_property": ["Our DFT code, r²SCAN DFPT permittivity and Born charges with their ground state (36 atoms, 40 k-points, further k-points of its own for the field's response): 96 s on 16 vCPUs (Intel Xeon).", "Our DFT code, RPA@r²SCAN dielectric matrix at one q-point with its ground state (36 atoms, 4 k-points, 1,511 empty bands, 150 eV screening cutoff): 84 s on 16 vCPUs (AMD EPYC).", "Our DFT code, DD-RSH-CAM single point (36 atoms, 24 k-points): 3.1 min on 16 vCPUs (AMD EPYC).", "Our DFT code, DD-RSH-CAM's screened stand-in single point with band energies (36 atoms, 24 k-points, bands at 2 k-points): 2.9 min on 16 vCPUs (AMD EPYC).", "Our DFT code, r²SCAN single point (36 atoms, 24 k-points): 20 s on 4 vCPUs (AMD EPYC).", "Our DFT code, HSE06 single point with band energies (36 atoms, 24 k-points, bands at 2 k-points): 2.7 min on 16 vCPUs (AMD EPYC).", "Our DFT code, r²SCAN single point with band energies (36 atoms, 64 k-points, bands at 4 k-points): 12 s on 16 vCPUs (AMD EPYC).", "Our DFT code, r²SCAN DFPT Γ-point phonons, permittivity and Born charges with their ground state (36 atoms, 40 k-points, further k-points of its own for the field's response): 2.1 min on 16 vCPUs (AMD EPYC).", "pydefect, finite-size charge corrections, 39 runs: 1 to 4 s each on 4 vCPUs, summing to 1.9 min.", "Its runs, timed or not, include those on the perfect crystal, and the semilocal search for the defect's structures."]}}